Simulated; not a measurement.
{"formula": "CdBe2Se3", "space_group": "Fdd2", "property": "point defect", "of": {"defect": "Se vacancy", "site": ["Se", "16b", 0.0033, 0.2635, 0.1389]}, "method": {"name": "HSE06 supercell at one k-point, with the atoms held where r²SCAN left them after a search in PBEsol, and corrected for its size", "program": "VASP 6.6.1, with our DFT code for the band gap and the permittivities, and pydefect 0.10.1 for the correction", "known_error": "Seven anion vacancies' levels were 0.5 eV from measured ones on average."}, "notes": ["VASP then ran HSE06 on six of the defect's structures and on the perfect cell, with the atoms held. Those are the states that were stable in r²SCAN or might become so, and the hybrid hasn't tested any other charge. The valence-band top is the perfect cell's highest level, moved by r²SCAN's step from its k-point to the true top, and the gap of 3.3 eV is HSE06's by our DFT code.", "The remaining notes are on the crystal's structure and ground state.", "The gap in r²SCAN is typically 20 to 30% too narrow, by our tests."], "caution": "Some of these results are doubtful; see the notes after them.", "values": {"host_band_gap_eV": 3.34, "stable_charges": [2, 0, -1, -2], "further_charges_may_be_stable": true, "transition_levels": [{"charges": "+2/0", "above_valence_band_eV": 1.43, "below_conduction_band_eV": 1.91}, {"charges": "0/-1", "above_valence_band_eV": 2.79, "below_conduction_band_eV": 0.55}, {"charges": "-1/-2", "above_valence_band_eV": 3.22, "below_conduction_band_eV": 0.12}]}, "structure": {"cell": {"a": 7.817, "b": 23.376, "c": 10.769}, "sites": [["Cd", "16b", 0.0056, 0.172, 0], ["Be", "8a", 0, 0, 0.0007], ["Be", "8a", 0, 0, 0.4989], ["Be", "16b", 0.0016, 0.1649, 0.4972], ["Se", "16b", 0.0033, 0.2635, 0.1389], ["Se", "16b", 0.0268, 0.4243, 0.6218], ["Se", "16b", 0.0283, 0.082, 0.6102]], "relaxed_in": "r²SCAN", "starting_structure": "a calculated one from the Alexandria database"}, "ground_state": {"method": "r²SCAN", "program": "our DFT code", "energy_above_hull_meV_per_atom": 52, "magnetic_order": "none"}, "notes_on_the_results": {"notes": ["Charges from +2 to −4 were calculated, in a supercell of 72 atoms whose images lie 10.8 Å apart. There, at one mean-value k-point, away from Γ, VASP relaxed 26 defect structures with PBEsol, and then, with r²SCAN, the best at each charge that the defect held. A relaxation stops, often at its first step in the second functional, once it is predicted to gain under 4 meV more in the first or 8 meV in the second, and that gain is counted. One that runs out of steps may have up to 50 meV left. The size correction (after Kumagai and Oba) uses a static permittivity of 8.8 to 9.3 by axis. Of three sites it is on the one that is lowest at a charge of +2, by 0.01 and 0.16 eV in PBEsol. Its other charges were started only there, and on another site its levels may differ.", "The study in r²SCAN has these doubts. A charge more negative than −2 would be unusual for this defect, and isn't counted. A separate search, for the crystal's doping limits, found this defect lower, with a formation energy at the valence-band top of 4.32 eV at a charge of −1 and 7.28 eV at −2, though perhaps on another site. So a stable charge or a level may be missing or wrong here. Whether a charge more negative than −2 is stable isn't known, since that turns on an energy that this method can't give. The hybrid ran only on its structures, so a level beside a charge of −3 isn't settled here either.", "As the Fermi level rises through the gap, the defect's charge seems to go from +2 to 0, then −1, then −2, then −3. (+2/0) lies 1.43 eV above the valence-band top and 1.91 eV below the conduction-band bottom. It takes more than one electron at once (negative U), and there the charge +1 lies 0.19 eV higher. (0/−1) lies 2.79 eV above the valence-band top and 0.55 eV below the conduction-band bottom. (−1/−2) lies 3.22 eV above the valence-band top and 0.12 eV below the conduction-band bottom. (−2/−3) isn't settled, and came out 3.33 eV above the valence-band top and 0.01 eV below the conduction-band bottom.", "Counting from the valence-band top, the study from r²SCAN's energies, in the same gap, has (+2/0) at 1.31 eV; (0/−1) at 2.73 eV; (−1/−2) at 3.18 eV; (−2/−3) at 3.29 eV. Not all of that study's levels are settled.", "At a charge of +2, its 3 nearest Be (at first 2.27 to 2.33 Å away) move about 0.65 Å outwards, and its nearest Cd (at first 2.61 Å away) moves about 0.45 Å outwards. At a charge of 0, one Cd atom nearby moves 1.3 Å towards the site, and then has 3 Be at 2.88 to 3.47 Å and 3 Se at 2.97 to 3.21 Å. At a charge of −1, with one unpaired electron and 71% of the atoms' spin on two Be and one Cd, one Cd atom nearby moves 2.1 Å, into the empty site, and then has 3 Be at 2.56 to 2.74 Å. At a charge of −2, with two unpaired electrons and 75% of the atoms' spin on one Cd and three Be, one Cd atom nearby moves 2.4 Å, into the empty site, and then has 3 Be at 2.46 to 2.52 Å. At a charge of −3, with one unpaired electron and 73% of the atoms' spin on two Be and one Cd, one Cd atom nearby moves 2.6 Å, into the empty site, and then has 3 Be at 2.39 to 2.61 Å and 1 Cd at 2.86 Å, while one other Cd atom moves 1.6 Å towards the site.", "That near the conduction-band bottom, and at so high a charge, (−1/−2) and (−2/−3) may not lie in the gap at all, given the error of the correction for the cell's size. At a charge of −3 the defect has more electrons than its kind usually holds. The extra electrons may be trapped on the host's atoms beside it, and no run shows whether they would be lower if trapped far away.", "Each charge's spin was chosen at a k-point that splits degenerate levels, and in PBEsol unless another came close there, so a higher one may be the true one. At a charge of −1, −2 and −3 it has in effect become Cd on Se's site beside a vacancy of Cd. No barrier to that change was calculated, so a plain vacancy may persist, with other levels. Only the nearest neighbours are listed, so longer bonds may be left out.", "In r²SCAN another spin lay about as low at a charge of −2. The hybrid wasn't run with that spin, so such a charge may be more stable than it seems here.", "HSE06 often makes so wide a gap too narrow, by a few tenths of an eV or, in the widest, by over 2 eV, so levels may lie further from one edge or both than is given, and one just inside the true gap may be missed."]}, "run_times": {"this_property": ["Our DFT code, r²SCAN single point (24 atoms, 25 k-points): 26 s on 4 vCPUs (AMD EPYC).", "Our DFT code, HSE06 single point with band energies (24 atoms, 25 k-points, bands at 2 k-points): 4.1 min on 16 vCPUs (AMD EPYC).", "Our DFT code, r²SCAN single point with band energies (24 atoms, 48 k-points, bands at 4 k-points): 36 s on 4 vCPUs (AMD EPYC).", "Our DFT code, r²SCAN DFPT Γ-point phonons, permittivity and Born charges with their ground state (24 atoms, 32 k-points, further k-points of its own for the field's response): 3.4 min on 16 vCPUs (AMD EPYC).", "pydefect, finite-size charge corrections, 35 runs: 2 to 4 s each on 4 vCPUs, summing to 90 s.", "Its runs, timed or not, include those on the perfect crystal, and the semilocal search for the defect's structures."]}}